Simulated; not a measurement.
{"material": "TiPt₃ on GaAs(001)", "family": "metallic compounds on III–V and II–VI semiconductors", "design": {"semiconductor": "GaAs", "face": "(001)", "contact": "TiPt3"}, "name": "TiPt₃ on GaAs(001)", "semiconductor": "GaAs", "semiconductor_face": "(001)", "contact": "TiPt3", "contact_structure": "relaxed from COD 1539263", "contact_space_group": "Pm-3m", "spin": "none, so any magnetic order is left out", "terminating_element": null, "segregated_element": null, "method": "Periodic cells of alternating semiconductor and contact, each with two interfaces and its own orientation of the contact, which takes the strain. The learned potential PET-MAD chose each cell's endings and arrangement. Our DFT code then relaxed all but the semiconductor's middle in r²SCAN (PAW, 480 eV). A barrier joins r²SCAN's Fermi level to the bulk's HSE06 band edges through the electrostatic potential in that middle, with spin–orbit coupling in the valence edge. It and the interface energy are means of the cell's two interfaces. The interface energy is against the bulk semiconductor and the strained contact, whose strain energy is the learned potential's, at the chemical potentials given, which are in the middle of any range that is left free, and against the pure element for any added atoms. That with no reservoir has each cell at the potentials that favour it least, of those that the two crystals allow. A relaxation has settled once its forces are under 0.12 eV/Å and the next step promises under 0.03 eV, or once they are under 0.35 eV/Å and two steps have gained under 0.03 eV.", "check_against_measurements": {"summary": "This method failed its comparison with measurements on such contacts. Against 47 published barriers of cleanly laid contacts on III–V crystals, nearly all pure metals and two on an antimony-covered face, it was 0.30 eV off (root mean square), and 0.19 eV too low on average. The difference between two contacts on one crystal was 0.22 eV off, which is worse than the 0.17 eV of predicting none, though the difference between two semiconductors under one metal did beat that. These compounds, the ordered alloys and interface energies are unchecked. So these values are this method's, and aren't known to be a real contact's.", "properties": {}}, "notes": ["arsenic's chemical potential is against its layers as r²SCAN relaxed them, which lie much further apart than in grey arsenic", "every interface is clean and at 0 K; the search lets the outer 3 to 4 Å of each crystal mix, which for a reactive metal can take up most or all of the contact, as that may be only 11 Å thick", "the search is short and can miss the lowest arrangement, and the barriers have no image lowering or band bending", "the k-mesh is shifted to leave out the zone's centre, so states at a band's very edge aren't sampled; a negative barrier means that the Fermi level lies in the band, and its size is rough", "VASP supplied the band edges' small steps from the k-mesh to the true extrema, and the spin–orbit shift"], "electron_barrier_eV": 0.83, "hole_barrier_eV": 0.39, "hse06_band_gap_eV": 1.23, "interface_energy_J_per_m2": 0.56, "interface_energy_with_no_reservoir_J_per_m2": 1.45, "values_are": "means over the cells", "cells_without_a_result": 0, "barrier_standard_error_eV": 0.1, "barrier_standard_error_is": "from the 0.14 eV by which such a contact's cells usually scatter", "chemical_potentials_against_the_elements_eV": {"Ga": -0.45, "As": -0.45, "Ti": -1.84, "Pt": -0.61}, "cells": [{"contact_face": "(100)", "contact_strains_percent": [2.3, 2.3], "area_angstrom2": 64.3, "formula": "As28Ga32Pt44Ti12", "electron_barrier_eV": 0.75, "hole_barrier_eV": 0.48, "interface_energy_J_per_m2": 0.46, "k_mesh": [4, 4, 1], "largest_force_eV_per_angstrom": 0.03, "relaxation_settled": true, "thickest_mixed_layer_angstrom": 0.0, "contact_atoms": 56, "contact_atoms_over_3.6_angstrom_from_the_semiconductors": 32, "structure_from_the_learned_potential": {"lattice_angstrom": [[8.019, 0.0, 0.0], [0.0, 8.019, 0.0], [-2.023, 2.026, 34.895]], "species": ["Pt", "Pt", "Pt", "Pt", "Ti", "Ti", "Ti", "Ti", "Pt", "Pt", "Pt", "Pt", "Pt", "Pt", "Pt", "Pt", "Ga", "Ga", "Ga", "Ga", "As", "As", "As", "As", "Ga", "Ga", "Ga", "Ga", "As", "As", "As", "As", "Ga", "Ga", "Ga", "Ga", "As", "As", "As", "As", "Ga", "Ga", "Ga", "Ga", "As", "As", "As", "As", "Ga", "Ga", "Ga", "Ga", "As", "As", "As", "As", "Ga", "Ga", "Ga", "Ga", "As", "As", "As", "As", "Ga", "Ga", "Ga", "Ga", "As", "As", "As", "As", "Ga", "Ga", "Ga", "Ga", "Pt", "Pt", "Pt", "Pt", "Pt", "Pt", "Pt", "Pt", "Ti", "Ti", "Ti", "Ti", "Pt", "Pt", "Pt", "Pt", "Pt", "Pt", "Pt", "Pt", "Pt", "Pt", "Pt", "Pt", "Ti", "Ti", "Ti", "Ti", "Pt", "Pt", "Pt", "Pt", "Pt", "Pt", "Pt", "Pt", "Pt", "Pt", "Pt", "Pt"], "cartesian_positions_angstrom": [[2.01, 6.001, -13.634], [2.01, 1.993, -13.634], [6.02, 1.991, -13.634], [6.02, 6.003, -13.634], [0.004, 8.008, -13.512], [0.008, 3.998, -13.512], [4.013, 3.999, -13.512], [4.018, 8.008, -13.512], [6.019, 3.999, -11.742], [2.009, 8.009, -11.742], [2.009, 3.999, -11.739], [6.019, 8.009, -11.739], [0.004, 6.004, -11.677], [4.014, 1.994, -11.677], [4.014, 6.003, -11.676], [0.004, 1.994, -11.676], [2.01, 6.007, -10.037], [2.011, 1.995, -10.037], [6.02, 1.997, -10.037], [6.02, 6.004, -10.037], [2.007, 4.001, -8.527], [6.017, 8.011, -8.527], [2.007, 8.011, -8.526], [6.017, 4.001, -8.525], [0.002, -0.002, -7.096], [4.013, -0.002, -7.096], [0.003, 4.008, -7.096], [4.012, 4.008, -7.096], [4.01, 6.012, -5.675], [4.01, 2.003, -5.675], [8.02, 6.012, -5.675], [8.02, 2.003, -5.675], [6.015, 2.005, -4.253], [6.015, 6.015, -4.253], [2.005, 2.005, -4.253], [2.005, 6.015, -4.253], [6.015, 4.01, -2.835], [6.015, 0.0, -2.835], [2.005, 4.01, -2.835], [2.005, 0.0, -2.835], [0.0, 0.0, -1.418], [0.0, 4.01, -1.418], [4.01, 0.0, -1.418], [4.01, 4.01, -1.418], [0.0, 2.005, 0.0], [0.0, 6.015, 0.0], [4.01, 2.005, 0.0], [4.01, 6.015, 0.0], [2.005, 6.015, 1.418], [2.005, 2.005, 1.418], [6.015, 6.015, 1.418], [6.015, 2.005, 1.418], [2.005, 0.0, 2.835], [2.005, 4.01, 2.835], [6.015, 0.0, 2.835], [6.015, 4.01, 2.835], [4.01, 4.01, 4.253], [4.01, 0.0, 4.253], [8.019, 4.01, 4.253], [8.019, 0.0, 4.253], [4.009, 6.014, 5.675], [4.009, 2.004, 5.674], [8.018, 6.014, 5.675], [8.019, 2.004, 5.675], [2.004, 2.006, 7.096], [6.014, 6.016, 7.096], [6.013, 2.004, 7.096], [2.004, 6.014, 7.096], [6.009, 4.009, 8.523], [1.999, 8.018, 8.523], [6.009, 8.019, 8.527], [1.999, 4.009, 8.527], [3.999, 0.011, 10.038], [-0.005, 0.012, 10.038], [8.008, 4.021, 10.038], [4.005, 4.022, 10.038], [4.0, 2.015, 11.679], [8.009, 6.025, 11.679], [4.0, 6.025, 11.681], [8.01, 2.015, 11.681], [6.005, 0.011, 11.74], [1.995, 4.021, 11.74], [6.005, 4.021, 11.748], [1.995, 0.011, 11.749], [1.992, 6.018, 13.515], [6.002, 2.008, 13.515], [6.006, 6.028, 13.515], [1.997, 2.018, 13.516], [8.01, 4.02, 13.639], [3.995, 4.018, 13.639], [8.005, 0.008, 13.639], [4.001, 0.01, 13.638], [4.0, 6.024, 15.548], [4.0, 2.014, 15.55], [8.01, 6.024, 15.55], [8.01, 2.014, 15.548], [1.995, 0.008, 15.536], [1.995, 4.017, 15.538], [6.005, 0.008, 15.538], [6.005, 4.017, 15.536], [1.994, 6.024, 17.449], [1.991, 2.012, 17.449], [6.001, 6.022, 17.449], [6.004, 2.015, 17.449], [3.998, 0.008, 17.45], [3.998, 4.018, 17.45], [8.008, 0.008, 17.45], [8.008, 4.017, 17.45], [3.998, 6.024, 19.363], [3.998, 2.014, 19.362], [8.008, 6.024, 19.362], [8.008, 2.014, 19.363], [1.994, 0.008, 19.351], [1.994, 4.018, 19.351], [6.004, 0.008, 19.351], [6.004, 4.018, 19.351]]}, "structure_relaxed_in_r2scan": {"lattice_angstrom": [[8.019, 0.0, 0.0], [0.0, 8.019, 0.0], [-2.019, 2.019, 34.794]], "species": ["Pt", "Pt", "Pt", "Pt", "Ti", "Ti", "Ti", "Ti", "Pt", "Pt", "Pt", "Pt", "Pt", "Pt", "Pt", "Pt", "Ga", "Ga", "Ga", "Ga", "As", "As", "As", "As", "Ga", "Ga", "Ga", "Ga", "As", "As", "As", "As", "Ga", "Ga", "Ga", "Ga", "As", "As", "As", "As", "Ga", "Ga", "Ga", "Ga", "As", "As", "As", "As", "Ga", "Ga", "Ga", "Ga", "As", "As", "As", "As", "Ga", "Ga", "Ga", "Ga", "As", "As", "As", "As", "Ga", "Ga", "Ga", "Ga", "As", "As", "As", "As", "Ga", "Ga", "Ga", "Ga", "Pt", "Pt", "Pt", "Pt", "Pt", "Pt", "Pt", "Pt", "Ti", "Ti", "Ti", "Ti", "Pt", "Pt", "Pt", "Pt", "Pt", "Pt", "Pt", "Pt", "Pt", "Pt", "Pt", "Pt", "Ti", "Ti", "Ti", "Ti", "Pt", "Pt", "Pt", "Pt", "Pt", "Pt", "Pt", "Pt", "Pt", "Pt", "Pt", "Pt"], "cartesian_positions_angstrom": [[2.008, 6.007, -13.597], [2.008, 1.999, -13.597], [6.017, 1.997, -13.597], [6.018, 6.009, -13.597], [0.003, 8.013, -13.453], [0.004, 4.003, -13.453], [4.013, 4.003, -13.453], [4.014, 8.013, -13.453], [6.018, 4.004, -11.703], [2.009, 8.013, -11.703], [2.009, 4.004, -11.7], [6.018, 8.013, -11.7], [0.004, 6.008, -11.653], [4.013, 1.999, -11.653], [4.013, 6.008, -11.653], [0.004, 1.999, -11.653], [2.008, 6.011, -10.02], [2.008, 1.998, -10.02], [6.018, 2.001, -10.02], [6.018, 6.008, -10.02], [2.006, 4.006, -8.533], [6.016, 8.015, -8.533], [2.006, 8.015, -8.531], [6.016, 4.006, -8.531], [0.001, -0.002, -7.113], [4.011, -0.002, -7.113], [0.002, 4.008, -7.113], [4.011, 4.008, -7.113], [4.01, 6.014, -5.687], [4.01, 2.004, -5.687], [8.02, 6.014, -5.687], [8.02, 2.004, -5.687], [6.015, 2.005, -4.253], [6.015, 6.015, -4.253], [2.005, 2.005, -4.253], [2.005, 6.015, -4.253], [6.015, 4.01, -2.835], [6.015, 0.0, -2.835], [2.005, 4.01, -2.835], [2.005, 0.0, -2.835], [0.0, 0.0, -1.418], [0.0, 4.01, -1.418], [4.01, 0.0, -1.418], [4.01, 4.01, -1.418], [0.0, 2.005, 0.0], [0.0, 6.015, 0.0], [4.01, 2.005, 0.0], [4.01, 6.015, 0.0], [2.005, 6.015, 1.418], [2.005, 2.005, 1.418], [6.015, 6.015, 1.418], [6.015, 2.005, 1.418], [2.005, 0.0, 2.835], [2.005, 4.01, 2.835], [6.015, 0.0, 2.835], [6.015, 4.01, 2.835], [4.01, 4.01, 4.253], [4.01, 0.0, 4.253], [8.019, 4.01, 4.253], [8.019, 0.0, 4.253], [4.007, 6.015, 5.691], [4.007, 2.006, 5.691], [8.017, 6.016, 5.691], [8.017, 2.006, 5.691], [2.002, 2.008, 7.122], [6.012, 6.017, 7.122], [6.011, 2.006, 7.122], [2.002, 6.016, 7.122], [6.008, 4.013, 8.543], [1.999, 8.022, 8.543], [6.008, 8.022, 8.548], [1.999, 4.013, 8.548], [3.999, 0.005, 10.039], [-0.004, 0.005, 10.039], [8.008, 4.014, 10.039], [4.005, 4.015, 10.039], [4.0, 2.011, 11.675], [8.01, 6.02, 11.675], [4.0, 6.02, 11.676], [8.01, 2.011, 11.676], [6.005, 0.006, 11.723], [1.996, 4.015, 11.723], [6.005, 4.015, 11.73], [1.996, 0.006, 11.73], [1.994, 6.02, 13.478], [6.004, 2.01, 13.478], [6.005, 6.023, 13.478], [1.995, 2.013, 13.478], [8.012, 4.017, 13.624], [3.997, 4.016, 13.624], [8.006, 0.006, 13.624], [4.002, 0.007, 13.624], [3.999, 6.022, 15.518], [3.999, 2.012, 15.52], [8.009, 6.022, 15.52], [8.009, 2.012, 15.518], [1.994, 0.007, 15.51], [1.994, 4.017, 15.515], [6.004, 0.007, 15.515], [6.004, 4.017, 15.51], [1.994, 6.022, 17.412], [1.994, 2.012, 17.412], [6.003, 6.021, 17.412], [6.004, 2.013, 17.412], [3.998, 0.006, 17.413], [4.0, 4.018, 17.413], [8.01, 0.008, 17.413], [8.007, 4.016, 17.413], [3.999, 6.022, 19.314], [3.999, 2.012, 19.312], [8.009, 6.022, 19.312], [8.009, 2.012, 19.314], [1.994, 0.008, 19.307], [1.994, 4.017, 19.306], [6.004, 0.008, 19.306], [6.004, 4.017, 19.307]]}}, {"contact_face": "(100)", "contact_strains_percent": [2.3, 2.3], "area_angstrom2": 80.4, "formula": "As36Ga42Pt56Ti15", "electron_barrier_eV": 0.92, "hole_barrier_eV": 0.31, "interface_energy_J_per_m2": 0.66, "k_mesh": [4, 4, 1], "largest_force_eV_per_angstrom": 0.07, "relaxation_settled": true, "thickest_mixed_layer_angstrom": 0.8, "contact_atoms": 71, "contact_atoms_over_3.6_angstrom_from_the_semiconductors": 44, "structure_from_the_learned_potential": {"lattice_angstrom": [[4.01, 8.019, 0.0], [-8.019, 4.01, 0.0], [-4.882, -1.694, 35.725]], "species": ["Pt", "Pt", "Pt", "Pt", "Pt", "Ti", "Ti", "Ti", "Ti", "Ti", "Pt", "Pt", "Pt", "Pt", "Pt", "Pt", "Pt", "Pt", "Pt", "Pt", "Ga", "Ga", "Ga", "Ga", "Ga", "Pt", "Ga", "As", "As", "As", "As", "As", "Ga", "Ga", "Ga", "Ga", "Ga", "As", "As", "As", "As", "As", "Ga", "Ga", "Ga", "Ga", "Ga", "As", "As", "As", "As", "As", "Ga", "Ga", "Ga", "Ga", "Ga", "As", "As", "As", "As", "As", "Ga", "Ga", "Ga", "Ga", "Ga", "As", "As", "As", "As", "As", "Ga", "Ga", "Ga", "Ga", "Ga", "As", "As", "As", "As", "As", "Ga", "Ga", "Ga", "Ga", "Ga", "As", "As", "As", "As", "As", "Ga", "Ga", "Ga", "Ga", "Ga", "Ga", "As", "Pt", "Pt", "Pt", "Pt", "Pt", "Pt", "Pt", "Pt", "Pt", "Pt", "Ti", "Ti", "Ti", "Ti", "Ti", "Pt", "Pt", "Pt", "Pt", "Pt", "Pt", "Pt", "Pt", "Pt", "Pt", "Pt", "Pt", "Pt", "Pt", "Pt", "Ti", "Ti", "Ti", "Ti", "Ti", "Pt", "Pt", "Pt", "Pt", "Pt", "Pt", "Pt", "Pt", "Pt", "Pt", "Pt", "Pt", "Pt", "Pt", "Pt"], "cartesian_positions_angstrom": [[-4.641, 8.511, -14.092], [0.043, 2.09, -14.085], [0.787, 7.774, -14.029], [-2.335, 5.323, -14.015], [-5.505, 2.795, -14.008], [0.397, 4.932, -13.991], [-4.297, 11.312, -13.99], [-5.111, 5.666, -13.94], [-1.941, 8.115, -13.898], [-2.764, 2.538, -13.89], [1.661, 3.356, -12.304], [2.082, 6.112, -12.274], [-6.711, 4.451, -12.215], [-1.538, 0.882, -12.151], [-1.182, 3.731, -12.084], [-0.763, 6.487, -12.046], [-3.58, 6.902, -12.044], [-3.139, 9.715, -12.049], [-3.97, 4.15, -12.05], [-0.307, 9.369, -11.834], [0.149, 2.095, -10.689], [-4.897, 8.61, -10.577], [0.959, 7.451, -10.542], [-2.318, 5.981, -10.104], [-2.625, 2.314, -10.152], [-5.549, 5.858, -10.012], [-1.86, 9.993, -9.954], [-2.005, 7.971, -8.521], [-5.933, 3.988, -8.557], [-2.099, 4.109, -8.556], [1.884, 8.308, -8.507], [-5.82, 7.801, -8.481], [-4.002, 12.01, -7.198], [0.023, 4.019, -7.215], [-0.042, 8.026, -7.056], [-4.019, 4.009, -7.021], [-3.909, 8.002, -7.008], [-4.021, 1.997, -5.633], [-3.999, 6.004, -5.618], [-4.015, 10.048, -5.685], [0.0, 2.003, -5.744], [0.008, 5.986, -5.7], [2.005, 6.015, -4.253], [-2.005, 2.005, -4.253], [-2.005, 6.015, -4.253], [-2.005, 10.024, -4.253], [-6.015, 6.015, -4.253], [2.005, 8.019, -2.835], [-2.005, 4.01, -2.835], [-2.005, 8.019, -2.835], [-6.015, 4.01, -2.835], [2.005, 4.01, -2.835], [-4.01, 8.019, -1.418], [4.01, 8.019, -1.418], [0.0, 4.01, -1.418], [0.0, 8.019, -1.418], [-4.01, 4.01, -1.418], [-4.01, 10.024, 0.0], [0.0, 2.005, 0.0], [0.0, 6.015, 0.0], [-4.01, 2.005, 0.0], [-4.01, 6.015, 0.0], [-2.005, 6.015, 1.418], [-2.005, 10.024, 1.418], [-6.015, 6.015, 1.418], [2.005, 6.015, 1.418], [-2.005, 2.005, 1.418], [-2.005, 8.019, 2.835], [-6.015, 4.01, 2.835], [2.005, 4.01, 2.835], [2.005, 8.019, 2.835], [-2.005, 4.01, 2.835], [0.0, 4.01, 4.253], [0.0, 8.019, 4.253], [-4.01, 4.01, 4.253], [-4.01, 8.019, 4.253], [0.0, 0.0, 4.253], [-0.044, 6.006, 5.697], [-4.016, 2.0, 5.62], [-4.012, 6.014, 5.748], [-4.006, 10.028, 5.621], [0.04, 2.012, 5.697], [-2.014, 1.982, 7.009], [2.01, 6.038, 7.01], [-2.006, 10.026, 7.025], [-6.013, 6.036, 7.228], [-2.011, 5.997, 7.227], [2.002, 8.019, 8.418], [-5.736, 8.181, 8.52], [-2.289, 3.846, 8.519], [-6.118, 3.918, 8.564], [-1.907, 8.112, 8.564], [3.919, 7.897, 9.968], [0.085, 8.153, 9.969], [-4.324, 3.281, 10.158], [-3.695, 8.761, 10.161], [-1.371, 2.933, 10.541], [1.371, 5.095, 10.542], [-4.007, 6.019, 10.649], [-4.766, 10.387, 11.855], [-3.255, 1.649, 11.857], [-0.395, 1.192, 12.034], [0.393, 6.834, 12.034], [-2.005, 10.026, 12.111], [-2.39, 7.244, 12.139], [-5.627, 4.788, 12.14], [-2.79, 4.43, 12.184], [-5.228, 7.602, 12.185], [0.0, 4.011, 12.288], [2.005, 8.021, 13.886], [-4.431, 3.179, 13.93], [-3.585, 8.852, 13.929], [-1.197, 5.675, 13.99], [-6.822, 6.357, 13.989], [-3.272, 11.629, 13.994], [-0.738, 8.423, 13.996], [-1.674, 2.715, 14.03], [1.67, 5.308, 14.028], [-4.008, 6.016, 14.096], [-4.802, 10.438, 15.95], [-3.213, 1.594, 15.963], [-5.613, 4.788, 15.945], [0.004, 4.011, 15.896], [-2.408, 7.24, 15.951], [0.388, 6.822, 15.94], [-2.003, 10.023, 15.907], [-0.394, 1.199, 15.941], [-2.791, 4.406, 15.955], [-5.228, 7.626, 15.95], [2.012, 8.026, 17.871], [-4.404, 3.198, 17.873], [-6.813, 6.421, 17.842], [-1.208, 5.616, 17.859], [-3.625, 8.821, 17.858], [1.602, 5.231, 17.846], [-0.813, 8.425, 17.864], [-7.208, 3.591, 17.857], [-1.586, 2.809, 17.855], [-4.019, 6.006, 17.856], [-4.812, 10.42, 19.794], [-3.201, 1.611, 19.761], [-5.622, 4.816, 19.775], [0.014, 4.031, 19.746], [-2.408, 7.195, 19.765], [0.421, 6.818, 19.776], [-2.022, 10.018, 19.774], [-0.386, 1.191, 19.752], [-2.824, 4.409, 19.784], [-5.212, 7.626, 19.746]]}, "structure_relaxed_in_r2scan": {"lattice_angstrom": [[4.01, 8.019, 0.0], [-8.019, 4.01, 0.0], [-4.884, -1.677, 35.684]], "species": ["Pt", "Pt", "Pt", "Pt", "Pt", "Ti", "Ti", "Ti", "Ti", "Ti", "Pt", "Pt", "Pt", "Pt", "Pt", "Pt", "Pt", "Pt", "Pt", "Pt", "Ga", "Ga", "Ga", "Ga", "Ga", "Pt", "Ga", "As", "As", "As", "As", "As", "Ga", "Ga", "Ga", "Ga", "Ga", "As", "As", "As", "As", "As", "Ga", "Ga", "Ga", "Ga", "Ga", "As", "As", "As", "As", "As", "Ga", "Ga", "Ga", "Ga", "Ga", "As", "As", "As", "As", "As", "Ga", "Ga", "Ga", "Ga", "Ga", "As", "As", "As", "As", "As", "Ga", "Ga", "Ga", "Ga", "Ga", "As", "As", "As", "As", "As", "Ga", "Ga", "Ga", "Ga", "Ga", "As", "As", "As", "As", "As", "Ga", "Ga", "Ga", "Ga", "Ga", "Ga", "As", "Pt", "Pt", "Pt", "Pt", "Pt", "Pt", "Pt", "Pt", "Pt", "Pt", "Ti", "Ti", "Ti", "Ti", "Ti", "Pt", "Pt", "Pt", "Pt", "Pt", "Pt", "Pt", "Pt", "Pt", "Pt", "Pt", "Pt", "Pt", "Pt", "Pt", "Ti", "Ti", "Ti", "Ti", "Ti", "Pt", "Pt", "Pt", "Pt", "Pt", "Pt", "Pt", "Pt", "Pt", "Pt", "Pt", "Pt", "Pt", "Pt", "Pt"], "cartesian_positions_angstrom": [[-4.649, 8.47, -14.081], [0.04, 2.067, -14.095], [0.799, 7.772, -14.041], [-2.318, 5.32, -14.026], [-5.521, 2.786, -14.029], [0.419, 4.907, -13.974], [-4.308, 11.299, -13.965], [-5.105, 5.652, -13.941], [-1.934, 8.098, -13.864], [-2.763, 2.519, -13.902], [1.679, 3.301, -12.303], [2.077, 6.079, -12.266], [-6.684, 4.448, -12.228], [-1.547, 0.849, -12.163], [-1.164, 3.726, -12.119], [-0.738, 6.49, -12.07], [-3.566, 6.868, -12.032], [-3.139, 9.689, -12.08], [-3.932, 4.11, -12.105], [-0.294, 9.337, -11.883], [0.117, 2.064, -10.752], [-4.891, 8.59, -10.593], [0.988, 7.425, -10.534], [-2.192, 6.077, -10.082], [-2.637, 2.364, -10.2], [-5.642, 5.85, -9.978], [-1.868, 10.015, -9.994], [-1.999, 8.027, -8.479], [-5.963, 3.976, -8.516], [-2.087, 4.134, -8.572], [1.866, 8.349, -8.498], [-5.839, 7.805, -8.465], [-4.036, 12.023, -7.185], [0.014, 4.02, -7.205], [-0.04, 8.04, -7.029], [-4.008, 4.025, -7.033], [-3.924, 7.994, -6.994], [-4.019, 2.016, -5.628], [-4.001, 6.001, -5.612], [-4.018, 10.051, -5.682], [-0.003, 2.011, -5.736], [0.008, 5.991, -5.693], [2.005, 6.015, -4.253], [-2.005, 2.005, -4.253], [-2.005, 6.015, -4.253], [-2.005, 10.024, -4.253], [-6.015, 6.015, -4.253], [2.005, 8.019, -2.835], [-2.005, 4.01, -2.835], [-2.005, 8.019, -2.835], [-6.015, 4.01, -2.835], [2.005, 4.01, -2.835], [-4.01, 8.019, -1.418], [4.01, 8.019, -1.418], [0.0, 4.01, -1.418], [0.0, 8.019, -1.418], [-4.01, 4.01, -1.418], [-4.01, 10.024, 0.0], [0.0, 2.005, 0.0], [0.0, 6.015, 0.0], [-4.01, 2.005, 0.0], [-4.01, 6.015, 0.0], [-2.005, 6.015, 1.418], [-2.005, 10.024, 1.418], [-6.015, 6.015, 1.418], [2.005, 6.015, 1.418], [-2.005, 2.005, 1.418], [-2.005, 8.019, 2.835], [-6.015, 4.01, 2.835], [2.005, 4.01, 2.835], [2.005, 8.019, 2.835], [-2.005, 4.01, 2.835], [0.0, 4.01, 4.253], [0.0, 8.019, 4.253], [-4.01, 4.01, 4.253], [-4.01, 8.019, 4.253], [0.0, 0.0, 4.253], [-0.05, 6.004, 5.697], [-4.017, 2.0, 5.616], [-4.01, 6.014, 5.743], [-4.004, 10.029, 5.616], [0.049, 2.015, 5.698], [-2.013, 1.973, 7.001], [2.011, 6.048, 7.001], [-2.006, 10.025, 7.019], [-5.999, 6.048, 7.232], [-2.022, 5.984, 7.232], [2.004, 8.02, 8.426], [-5.705, 8.204, 8.521], [-2.314, 3.826, 8.52], [-6.114, 3.922, 8.558], [-1.907, 8.11, 8.558], [3.919, 7.908, 9.985], [0.088, 8.133, 9.985], [-4.363, 3.227, 10.171], [-3.654, 8.808, 10.174], [-1.357, 2.947, 10.547], [1.358, 5.073, 10.548], [-4.009, 6.017, 10.649], [-4.791, 10.376, 11.903], [-3.229, 1.658, 11.902], [-0.394, 1.197, 12.058], [0.394, 6.825, 12.057], [-2.005, 10.024, 12.125], [-2.399, 7.243, 12.15], [-5.619, 4.786, 12.148], [-2.796, 4.434, 12.184], [-5.223, 7.598, 12.184], [-0.001, 4.011, 12.291], [2.003, 8.021, 13.852], [-4.43, 3.188, 13.931], [-3.587, 8.844, 13.93], [-1.206, 5.66, 13.972], [-6.812, 6.371, 13.971], [-3.263, 11.633, 14.002], [-0.744, 8.418, 14.004], [-1.684, 2.724, 14.033], [1.679, 5.298, 14.033], [-4.007, 6.014, 14.107], [-4.798, 10.439, 15.948], [-3.219, 1.592, 15.958], [-5.613, 4.781, 15.936], [-0.0, 4.009, 15.889], [-2.409, 7.25, 15.944], [0.394, 6.818, 15.94], [-2.001, 10.025, 15.91], [-0.4, 1.205, 15.938], [-2.788, 4.405, 15.948], [-5.229, 7.624, 15.939], [2.009, 8.024, 17.855], [-4.404, 3.2, 17.854], [-6.82, 6.417, 17.822], [-1.197, 5.614, 17.84], [-3.617, 8.827, 17.84], [1.599, 5.224, 17.824], [-0.806, 8.425, 17.85], [-7.209, 3.601, 17.839], [-1.597, 2.805, 17.84], [-4.013, 6.008, 17.829], [-4.812, 10.42, 19.755], [-3.21, 1.616, 19.742], [-5.618, 4.826, 19.732], [0.004, 4.02, 19.71], [-2.405, 7.19, 19.723], [0.43, 6.818, 19.743], [-2.034, 10.019, 19.745], [-0.39, 1.189, 19.721], [-2.824, 4.409, 19.759], [-5.208, 7.631, 19.7]]}}], "notes_on_the_results": {"notes": ["the search could add or remove atoms at the chemical potentials given, as if from a reservoir, and the interface energy includes what that gained; had the two crystals been their only source, with pure elements left over, the same cells would give 1.45 J/m², or less if those elements reacted in turn", "the calculated gap is 0.2 to 0.4 eV narrower than the measured one"]}, "run_times": ["structure search with the learned potential PET-MAD, 3 runs (116 to 149 atoms): 439 to 1,181 s each on 16 vCPUs (AMD EPYC, Intel Xeon).", "r²SCAN relaxation in our DFT code, 2 runs (116 to 149 atoms): 155 to 266 s each on 16 vCPUs (AMD EPYC).", "r²SCAN single point in our DFT code (116 atoms): 1,206 s on 16 vCPUs (Intel Xeon).", "r²SCAN single point in our DFT code (149 atoms): 172 s on 60 vCPUs (AMD EPYC)."]}